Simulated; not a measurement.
{"material": "amorphous Hf₈₁Si₁₀Zr₉ oxide", "nominal_atomic_percent": {"Hf": 27.0, "O": 66.67, "Si": 3.33, "Zr": 3.0}, "how_its_cells_were_made": "The learned potential PET-MAD-S 1.6 cooled 6 melts of about 100 atoms (starting temperature 4200 to 4500 K) at 92 to 98 K/ps, with its pressure corrected to DFT's, to 45% of their starting temperature, and then to 300 K in a few ps. VASP, in r²SCAN+rVV10 without spin, then relaxed each glass's atoms and volume at 0 K. Springs kept the hot anions from pairing. So fast a quench leaves more disorder than a real glass has, and the composition may really crystallise or unmix.", "cell": "Number 5 of 6. One cell's values scatter about the glass's.", "atoms_in_the_cell": {"Hf": 27, "O": 68, "Si": 4, "Zr": 3}, "structure": {"method": "A learned potential's quench, last relaxed in r²SCAN+rVV10 by our DFT code.", "cubic_cell_side_angstrom": 10.777, "positions_angstrom": {"Hf": [[8.57, 6.42, 0.84], [1.9, 2.66, 2.97], [3.91, 1.37, 8.44], [9.37, 9.31, 9.66], [4.46, 3.11, 0.42], [6.93, 6.31, 9.03], [1.56, 5.39, 1.5], [9.76, 4.91, 3.62], [7.24, 3.06, 2.42], [8.22, 1.39, 4.9], [9.58, 4.22, 7.12], [1.2, 1.31, 6.55], [0.18, 6.5, 9.23], [1.25, 3.31, 9.09], [9.9, 7.78, 6.13], [7.17, 1.2, 7.99], [4.75, 1.39, 4.84], [3.49, 5.65, 9.04], [8.79, 9.15, 2.51], [4.82, 6.86, 1.15], [7.23, 7.07, 4.27], [1.3, 8.03, 3.62], [0.15, 0.11, 3.93], [1.96, 8.85, 7.55], [4.59, 4.93, 3.84], [4.2, 9.67, 10.28], [6.29, 9.2, 6.84]], "O": [[6.81, 0.42, 6.11], [5.68, 7.78, 5.45], [1.95, 10.01, 3.57], [8.97, 0.28, 3.26], [2.58, 4.12, 4.21], [4.9, 3.36, 5.28], [3.75, 8.61, 6.63], [8.01, 8.41, 6.1], [9.91, 0.16, 0.01], [6.54, 1.65, 3.7], [5.59, 2.5, 7.91], [4.64, 5.1, 10.71], [6.63, 6.8, 0.23], [7.91, 2.77, 6.52], [0.5, 2.45, 10.66], [1.36, 1.65, 4.59], [8.34, 2.38, 9.13], [0.54, 8.52, 10.24], [5.33, 3.7, 2.39], [5.76, 6.51, 2.93], [7.15, 8.9, 3.45], [8.16, 4.86, 2.24], [1.93, 7.57, 1.57], [8.94, 2.47, 0.97], [1.9, 1.49, 8.46], [4.85, 8.99, 1.38], [6.41, 5.23, 4.96], [10.74, 4.23, 5.35], [2.95, 10.01, 8.79], [3.43, 1.26, 6.42], [8.88, 7.1, 2.74], [2.26, 4.55, 7.49], [10.53, 8.53, 7.94], [4.02, 7.56, 10.06], [0.16, 9.22, 2.04], [0.72, 6.13, 3.46], [7.8, 5.19, 7.56], [3.68, 1.34, 3.12], [2.04, 7.0, 8.36], [0.4, 3.96, 2.41], [2.51, 9.93, 0.73], [3.46, 3.29, 9.38], [4.84, 10.2, 4.54], [8.14, 10.25, 8.42], [9.0, 6.19, 5.07], [0.39, 1.28, 2.17], [9.99, 0.85, 5.62], [10.54, 6.12, 0.58], [10.36, 4.57, 8.98], [5.49, 10.65, 8.39], [6.59, 2.73, 0.4], [10.58, 6.07, 7.12], [2.73, 3.46, 1.33], [1.79, 5.23, 10.19], [3.43, 8.08, 3.89], [10.27, 8.88, 4.37], [8.91, 7.12, 9.45], [8.73, 3.09, 3.9], [3.45, 5.77, 2.25], [3.67, 6.11, 5.45], [1.16, 10.16, 6.3], [8.02, 4.74, 10.34], [0.01, 2.66, 7.5], [1.32, 7.49, 5.65], [6.36, 8.04, 8.38], [4.37, 1.04, 10.52], [5.27, 5.43, 8.04], [8.49, 8.67, 0.61]], "Si": [[10.35, 1.52, 0.75], [4.07, 7.69, 5.34], [8.04, 3.14, 10.48], [1.26, 8.89, 0.85]], "Zr": [[3.83, 9.99, 2.9], [1.66, 5.35, 5.77], [6.19, 4.15, 6.68]]}}, "density": {"method": "The volume that VASP's r²SCAN+rVV10 gave after the learned potential's quench.", "known_error": "It was 4% from the measured density (root mean square) in 45 oxide glasses and dense films.", "g_per_cm3": 8.35}, "thermal_conductivity": {"method": "Calculated by the harmonic theory of Allen and Feldman, in r²SCAN+rVV10 without spin, by our plane-wave PAW DFT code. That relaxed the cell's atoms again at its volume, to 0.003 eV/Å, and found its force constants by perturbation theory, at 500 eV and Γ. They were interpolated to 4×4×4 wavevectors, with the long-ranged forces of the Born charges. A mode's diffusivity sums its couplings to the others by the heat flux, and we gave that sum's delta function a Gaussian's standard deviation of 1.1 meV, which is four spacings of the lower half of the modes. The modes have Bose–Einstein statistics, and the structure is frozen at every temperature. Anharmonicity, the long free paths of sound waves, any electrons' heat and a film's interfaces are left out.", "known_error": "It usually reads low, and it failed its check on films. For about 55 bulk oxide glasses at room temperature, it gave a median 0.8 of the measured value, and 0.65 to 1.1 for eight in ten. About a quarter of those were measured as diffusivities, which we multiplied by our own heat capacities. For 19 oxide and nitride films the median was 0.8 too, but that range was 0.5 to 1.6, and it predicted the changes between one laboratory's films no better than assuming none. In–Zn and In–Ga–Zn oxides read 0.45 to 0.75, and no oxide of Hf or Zr could be checked. Other temperatures are nearly unchecked, and the cold values can be much lower still, as Si₃N₄'s was at 100 K.", "cautions": ["Some of these results are doubtful; see the notes after them."], "at_300_k_w_per_m_k": 0.808, "along_x_y_and_z_at_300_k_w_per_m_k": [0.783, 0.842, 0.799], "by_temperature_w_per_m_k": {"100 K": 0.39, "150 K": 0.543, "200 K": 0.66, "250 K": 0.746, "300 K": 0.808, "400 K": 0.886, "500 K": 0.93, "600 K": 0.957}, "notes_on_the_results": {"cautions": ["In this cell, some interpolated modes away from Γ are imaginary, and are left out."]}}, "dielectric_response": {"method": "Perturbation theory in r²SCAN+rVV10 by our DFT code, on a shifted 2×2×2 mesh, with the ions' part from the harmonic modes at Γ. One soft mode can dominate that part in a cell.", "known_error": "These weren't themselves checked against measurements. In 356 oxide cells both constants were a median 2% above those of a method in VASP, whose static constant erred by about 25% against measured oxides. That one was 1.6 to 1.8 times too high for five of nine films with much La or Zr, and only 0.4 to 0.6 of the four highest measured constants, those of Nb₂O₅, SrTa₂O₆, LaLuO₃ and a bismuth borate.", "electronic_dielectric_constant": 4.19, "static_dielectric_constant": 20.3, "mean_born_charges_e": {"Hf": 5.02, "O": -2.43, "Si": 3.67, "Zr": 4.99}}, "run_times": ["r²SCAN+rVV10 relaxation, perturbation theory with a field and Allen–Feldman sums in our DFT code (102 atoms): 778 s on 16 vCPUs (AMD EPYC)."]}